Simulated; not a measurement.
{"formula": "BaCa2LaPt", "space_group": "P4/mmm", "property": "electric field gradients and quadrupole couplings", "method": {"name": "r²SCAN", "program": "dft", "known_error": "These runs use's own PAW data, which differ from the ground state's."}, "notes": ["The gradients are for atoms at rest. Vzz is the tensor's principal value of largest size. A coupling is the size of eQVzz/h, for the isotope's tabulated quadrupole moment Q (Stone, IAEA, INDC(NDS)-0833, 2021).", "Spin–orbit coupling is left out, which can move the gradients at and beside Pt. In our tests it moved some heavy elements' by next to nothing, and Bi's in Bi₂Se₃ by over half.", "We haven't compared a gradient at Pt with measurement, so the known error doesn't cover it."], "caution": "Some of these results are doubtful; see the notes after them.", "values": {"sites": {"Ba": {"Vzz_1e21_V_per_m2": 1.35, "asymmetry": 0.0, "isotope": "137Ba", "quadrupole_coupling_size_MHz": 7.68, "highest_NQR_line_MHz": 3.84}, "Ca": {"Vzz_1e21_V_per_m2": -5.44, "asymmetry": 0.09, "isotope": "43Ca", "quadrupole_coupling_size_MHz": 5.36, "highest_NQR_line_MHz": 1.15}, "La": {"Vzz_1e21_V_per_m2": -9.86, "asymmetry": 0.0, "isotope": "139La", "quadrupole_coupling_size_MHz": 49.1, "highest_NQR_line_MHz": 10.5}, "Pt": {"Vzz_1e21_V_per_m2": 39.9, "asymmetry": 0.0, "Vzz_axis": "along c (towards a neighbouring La)"}}}, "structure": {"cell": {"a": 5.882, "c": 5.633}, "sites": [["Ba", "1a", 0, 0, 0], ["Ca", "2e", 0, 0.5, 0.5], ["La", "1c", 0.5, 0.5, 0], ["Pt", "1d", 0.5, 0.5, 0.5]], "relaxed_in": "r²SCAN", "starting_structure": "a calculated one from the Alexandria database"}, "ground_state": {"method": "r²SCAN", "program": "dft", "energy_above_hull_meV_per_atom": null, "magnetic_order": null}, "notes_on_the_results": {"notes": ["By Löwdin's projections in the DFT code, Pt's d orbitals hold 9.05 electrons, and dxy + dx²−y² − (dxz + dyz)/2 − dz² is +0.15, with z along the axis of Vzz. These counts move charge from anions to cations, so they compare only between sites with like neighbours, and to about 0.03 electron. A positive imbalance makes Vzz more positive, but uneven p orbitals, which aren't counted, often outweigh it.", "The gradient at Pt is what is left of large parts that cancel.", "At Ba, Ca and La, a coarser mesh of k-points may change the gradient by up to a quarter, or by 0.04 × 10²¹ V/m² where it is small.", "The remaining notes are on the crystal's structure and ground state.", "We don't give the energy above the hull, which is in doubt."]}, "run_times": {"this_property": ["r²SCAN single point with electric field gradients (5 atoms, 1,960 k-points): 85 s on 4 vCPUs (Intel Xeon).", "r²SCAN single point with electric field gradients on a coarser k-mesh as a check (5 atoms, 972 k-points): 17 s on 4 vCPUs (Intel Xeon).", "r²SCAN single point (5 atoms, 432 k-points): 13 s on 4 vCPUs (AMD EPYC).", "Together these used 7.7 vCPU-minutes."]}}